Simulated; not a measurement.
{"formula": "SrPt2SnSb", "space_group": "P2_1/m", "property": "plasma frequency and Fermi velocity", "method": {"name": "r²SCAN", "program": "The DFT code and BoltzTraP2 26.3.1", "known_error": "In our tests on 28 metals, its plasma frequencies missed the measured ones by 13% in the median and were mostly too high, most of all in the magnets Fe and FeSn, at 1.7 and 2.6 times the measured."}, "notes": ["BoltzTraP2 interpolated the bands from 646 irreducible k-points. The sums over the Fermi surface are at 300 K, without spin–orbit coupling. The plasma frequency is Drude's, unscreened. All electrons are taken to have one mean free path λ, which isn't calculated. Correlations that make electrons heavier are left out."], "values": {"plasma_frequency_eV": 4.7, "rms_fermi_velocity_1e5_m_per_s": 6.98, "resistivity_times_mean_free_path_1e-16_ohm_m2": 16.3, "lowest_plasma_frequency_eV": 3.88, "highest_plasma_frequency_eV": 5.11, "resistivity_times_mean_free_path_along_best_axis_1e-16_ohm_m2": 13.5, "resistivity_times_mean_free_path_along_worst_axis_1e-16_ohm_m2": 25.8}, "structure": {"cell": {"a": 4.688, "b": 4.62, "c": 10.682, "beta": 91.97}, "sites": [["Sr", "2e", 0.2404, 0.25, 0.2436], ["Pt", "2e", 0.2621, 0.25, 0.6283], ["Pt", "2e", 0.8062, 0.25, 0.0027], ["Sn", "2e", 0.7525, 0.25, 0.5011], ["Sb", "2e", 0.2916, 0.25, 0.8765]], "relaxed_in": "r²SCAN", "starting_structure": "a calculated one from the Open Quantum Materials Database"}, "ground_state": {"method": "r²SCAN", "program": "dft", "energy_above_hull_meV_per_atom": 16, "magnetic_order": "none"}, "notes_on_the_results": {"notes": ["The plasma frequency is 5.11 eV along b, 5.02 at 11° from a and 3.88 at 11° from the normal to the ab plane, with a root mean square of 4.70. On their own k-mesh, these sums have 0.40 states per eV and atom at the Fermi level.", "The resistivity times λ is 13.5 × 10⁻¹⁶ Ω m² along b, 13.9 at 9° from a and 25.8 at 9° from the normal to the ab plane, with a harmonic mean of 16.3."]}, "run_times": {"this_property": ["r²SCAN single point with band energies, 5 runs (10 atoms, 196 k-points): from 13 s (bands at 88 k-points) to 27 s (bands at 320 k-points) on 16 vCPUs (AMD EPYC), summing to 96 s.", "BoltzTraP2, band interpolation and Boltzmann transport, 3 runs (10 atoms, 6 bands): from 4 s (88 irreducible k-points) to 6 s (646 irreducible k-points) on 4 vCPUs (AMD EPYC), summing to 15 s.", "Together these used 27 vCPU-minutes."]}}